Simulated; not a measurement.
{"formula": "Mg6ZrO8", "space_group": "Fm-3m", "property": "point defect", "of": {"defect": "Mg vacancy"}, "method": {"name": "r²SCAN supercell at one k-point, searched from several starting structures in PBEsol, corrected for its size, and set against HSE06's band edges", "program": "VASP 6.6.1, with our DFT code for the band edges and the permittivity, and pydefect 0.10.1 for the correction", "known_error": "This sort of defect wasn't checked systematically, but donors' levels deeper than 0.1 eV were 0.4 eV from measured ones on average, and anion vacancies' 0.6 eV, and localised holes were up to 0.8 eV too deep; formation energies were 0.5 eV off for Schottky and Frenkel pairs, nearly all in halides, and a like calculation of neutral oxygen vacancies was 0.8 eV off."}, "notes": ["At a charge of 0 or above, the vacancy's holes can bond the anions around it in many ways. So further starting structures brought those anions together, or moved one towards the empty site. The most promising new structures, if any, were also relaxed in r²SCAN, and count where it finds them clearly lower. A still lower one isn't ruled out.", "Each charge's spin was chosen at a k-point that splits degenerate levels, and in PBEsol unless another came close there, so a higher one may be the true one. Only the nearest neighbours are listed, so longer bonds may be left out. HSE06 often makes so wide a gap too narrow, by a few tenths of an eV or, in the widest, by over 2 eV, so levels may lie further from one edge or both than is given, and one just inside the true gap may be missed. The edges' error also passes into the formation energies of charged states, and of those with a shallow or localised carrier.", "The remaining notes are on the crystal's structure and ground state.", "The gap in r²SCAN is typically 20 to 30% too narrow, by our tests."], "caution": "Some of these results are doubtful; see the notes after them.", "values": {"host_band_gap_eV": 6.21, "stable_charges": null, "transition_levels": [{"charges": "0/-1", "above_valence_band_eV": null, "below_conduction_band_eV": null}, {"charges": "-1/-2", "above_valence_band_eV": 1.62, "below_conduction_band_eV": 4.59, "kind": "hole localised at the defect"}], "formation_energy_with_fermi_level_at_valence_band_top_eV": {"0": null, "-1": 4.52, "-2": 6.14}, "formation_energy_with_fermi_level_in_mid_gap_eV": -0.07, "growth_for_these_energies": {"favours_the_defect": "most", "chemical_potentials_from_elements_at_0_K_eV": {"Mg": -4.85}, "in_equilibrium_with": ["the phases into which the crystal would decompose, in its place", "O₂ gas at 1000 K and 1 bar", "solid MgO from the Materials Project"]}, "opposite_growth": {"chemical_potentials_from_elements_at_0_K_eV": {"Mg": -0.53}, "in_equilibrium_with": ["the phases into which the crystal would decompose, in its place", "solid MgO from the Materials Project", "solid ZrO₂ from the Materials Project", "solid ZrO (structure by analogy)"], "adds_to_formation_energy_eV": 4.32}, "unpaired_electrons": {"-1": 1, "-2": 0}, "capture_of_a_carrier": {"charge_before": -1, "captures": "electron", "zero_phonon_line_eV": 4.59, "relaxation_energy_eV": 1.34, "mean_phonon_energy_meV": 61, "huang_rhys_factor": 21.8, "classical_barrier_to_nonradiative_capture_eV": 1.97, "emission_peak_if_radiative_eV": 3.25, "emission_width_at_300_K_eV": 0.74}}, "structure": {"cell": {"a": 8.577}, "sites": [["Mg", "24d", 0, 0.25, 0.25], ["Zr", "4a", 0, 0, 0], ["O", "8c", 0.25, 0.25, 0.25], ["O", "24e", 0.2404, 0, 0]], "relaxed_in": "r²SCAN", "starting_structure": "a guess, made by putting other elements into a structure that a learned potential had relaxed, and scaling its cell"}, "ground_state": {"method": "r²SCAN", "program": "our DFT code", "energy_above_hull_meV_per_atom": 139, "magnetic_order": "none"}, "notes_on_the_results": {"notes": ["The perfect crystal gains by a distortion that a defect or a carrier set off in another calculation, so it is probably unstable at 0 K, and these numbers are for the undistorted form.", "Charges from +2 to −2 were calculated, in a supercell of 90 atoms whose images lie 10.5 Å apart. There, at one mean-value k-point, away from Γ, VASP relaxed 29 defect structures with PBEsol, and then, with r²SCAN, the best at each charge that the defect held. A relaxation stops, often at its first step in the second functional, once it is predicted to gain under 4 meV more in the first or 8 meV in the second, and that gain is counted. One that runs out of steps may have up to 50 meV left. The size correction (after Kumagai and Oba) uses a static permittivity of 12.2.", "Aligned by the mean electrostatic potential, HSE06's valence-band top lies 0.87 eV below r²SCAN's, and its conduction-band bottom 0.06 eV above r²SCAN's, whose gap is 5.28 eV with the supercell's settings. Unless it is said below, a deep level stays put while those edges move, so its depth changes by that edge's shift.", "The level (0/−1) isn't given: a further hole may well be held like the one before it, but this method can't show how deeply. At the level (−1/−2) the hole is localised on a single O (one with 3 Mg and 1 Zr neighbours). Its energy is taken from the orbital that it empties, in the distorted cell with that orbital filled, since r²SCAN would spread it out, and moves with the valence-band top from r²SCAN to HSE06.", "At a charge of −2, its 6 nearest O (at first 2.15 Å away) move about 0.2 Å outwards. At a charge of +2, with two unpaired electrons and 73% of the atoms' spin on two O, one O atom nearby moves 1.6 Å, and then has 1 O at 1.28 Å. At a charge of −1 the defect has the localised hole. 65% of its orbital is on one O, with 20% on another O nearby. The first O's 3 bonds to Mg, of 2.00 to 2.09 Å, lengthen by between 0.01 and 0.11 Å, and its bond to Zr, of 2.01 Å, lengthens by 0.14 Å.", "At a charge of 0 it or the atoms near it can rearrange, but the best such structure that was found seems to miss being stable by 0.73 eV (which isn't settled) where it comes nearest: its 6 nearest O (at first 2.15 Å away) move by up to 0.3 Å outwards and 0.7 Å inwards, and two O have formed a bond of 1.54 Å.", "These energies put the crystal 139 meV per atom above its competing phases of other formulas, so it is taken as level with them, which narrows the chemical potentials' range or fixes them.", "At a charge of −1 the defect can capture an electron from the conduction-band bottom, which frees 4.59 eV. The atoms then move, by 2.0 amu^½ Å in mass-weighted distance, and give 1.34 eV to phonons, so the emission peaks at 3.25 eV. Of that relaxation, 0.42 eV is the correction for the cell's size, mostly for the ions' polarisation beyond it. The motion and its forces are only those within the cell. By the forces that set off that motion, the phonons' mean energy is 61 meV, and so the Huang–Rhys factor is 22. That makes the band 0.68 eV wide at half its height in the cold, and 0.74 eV at 300 K. The two states' parabolas cross 2.0 eV up, which is the classical barrier to capture without light. Any error in HSE06's gap passes into these energies. Stiff modes rule the phonons' mean energy, so the Huang–Rhys factor is a lower bound. The electron is taken from its band's edge, though by this method it first traps itself in this crystal, by 0.56 eV, which would lower the zero-phonon line by as much. In our tests in GaN, this method's emission peaks were 0.15 to 0.9 eV too low.", "This method gives each carrier all of its band edge's move from r²SCAN to HSE06, or none of it, though a carrier may really take a part. Carriers that several atoms near the defect share are given none, which may leave the calculated state too low at a charge of +2. So the energy at a charge of +2 turns on that, and isn't settled. That leaves the list of stable charges and the level (+2/−1) unsettled.", "These further numbers aren't settled. By r²SCAN's own states, at +2, +1, 0 and −2, without the trapped one, (+1/−2) lies 0.83 eV above the valence-band top.", "By this method a hole also traps itself in the perfect crystal, by 0.58 eV, so no more than the rest of its depth binds it to the defect. Whether a charge more positive than 0 is stable isn't known, since that turns on an energy that this method can't give.", "These numbers aren't settled, and are only for information. The charges that came out stable are +2, −1 and −2. With the Fermi level at the valence-band top, the formation energy came out at 3.06 eV at a charge of +2, 3.66 eV at +1 and 4.32 eV or less at 0. A bound isn't a run's energy, but that of the next charge with a weakly bound carrier added. Counted from the valence-band top, the runs put the level (+2/−1) at 0.49 eV.", "O₂ is taken as no richer than at 1000 K and 1 bar, and all else is at 0 K. With the Fermi level less than 3.14 eV below the conduction-band bottom its energy is below zero, so it would form until it had pushed the Fermi level back. No growth is in equilibrium with so unstable a crystal. Its own atoms' chemical potentials are on average 0.14 eV higher than those that are used, and one element's may be many times that, which would shift the formation energies, but not the levels."]}, "run_times": {"this_property": ["Our DFT code, r²SCAN single point (15 atoms, 4×4×4 k-mesh): 4 s on 4 vCPUs (AMD EPYC).", "Our DFT code, HSE06 single point with band energies (15 atoms, 3×3×3 k-mesh, bands at 1 k-point): 13 s on 16 vCPUs (AMD EPYC).", "Our DFT code, r²SCAN single point with band energies (15 atoms, 5×5×5 k-mesh, bands at 4 k-points): 6 s on 4 vCPUs (AMD EPYC).", "Our DFT code, r²SCAN DFPT Γ-point phonons, permittivity and Born charges with their ground state (15 atoms, 4×4×4 k-mesh, further k-points of its own for the field's response): 17 s on 16 vCPUs (AMD EPYC).", "pydefect, finite-size charge corrections, 32 runs: 2 to 3 s each on 4 vCPUs, summing to 69 s.", "Its runs, timed or not, include those on the perfect crystal, and any on an element, but not those behind its hull of competing phases."]}}